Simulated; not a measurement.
{"formula": "Ba2Sr2Sb2S", "space_group": "I4/mmm", "property": "Mössbauer parameters", "of": {"nucleus": "121Sb"}, "method": {"name": "r²SCAN+rVV10", "program": "dft", "known_error": "In our tests its isomer shifts missed 16 measured ones by 0.5 mm/s on average, and its quadrupole couplings missed 83 measured ones of various elements, three of them Sb's, by 10% in the median."}, "notes": ["The parameters are for atoms at rest. Velocities are for the γ ray of 37.13 keV. The coupling is eQVzz, for the ground level's tabulated quadrupole moment Q of −543 mb (Stone, IAEA, INDC(NDS)-0833, 2021).", "The isomer shift is against InSb, from the density at the nucleus by a straight line that is fitted to the measured shifts of 16 sites. In our tests that line put InSb itself at +0.47 mm/s, and not at zero. How well it ranks similar crystals hasn't been tested.", "Spin–orbit coupling is left out, which can move the gradients at and beside Sb. In our tests it moved some heavy elements' by next to nothing, and Bi's in Bi₂Se₃ by over half.", "The remaining notes are on the crystal's structure and ground state.", "Without spin–orbit coupling, a narrow gap in r²SCAN+rVV10 of a compound of Sb, Te, Hg or Tl can be too wide as well as too narrow.", "With spin–orbit coupling a gap in r²SCAN+rVV10 is usually too narrow, so it needn't be nearer the real one than the gap without."], "values": {"sites": {"Sb": {"isomer_shift_mm_per_s": 1.18, "quadrupole_coupling_mm_per_s": 4.18, "Vzz_1e21_V_per_m2": -9.53, "asymmetry": 0, "Vzz_axis": "along c (towards a neighbouring Ba)"}}}, "structure": {"cell": {"a": 5.478, "c": 18.052}, "sites": [["Ba", "4e", 0, 0, 0.1763], ["Sr", "4c", 0, 0.5, 0], ["Sb", "4e", 0, 0, 0.3702], ["S", "2a", 0, 0, 0]], "relaxed_in": "r²SCAN+rVV10", "starting_structure": "a calculated one from the Alexandria database"}, "ground_state": {"method": "r²SCAN+rVV10", "program": "dft", "energy_above_hull_meV_per_atom": 45, "magnetic_order": "none"}, "notes_on_the_results": {"notes": ["By Löwdin's projections, Sb's valence shell holds 1.56 s and 4.07 p electrons, of which the p orbital along the axis of Vzz holds 1.40 electrons, and the two across it 1.34 each on average. These counts move charge from anions to cations, so they compare only between sites with like neighbours, and to about 0.03 electron. In our tests an imbalance of under 0.2 electron followed the gradient poorly. In a few test crystals an s electron was worth about −19 mm/s of shift, and a p electron +1."]}, "run_times": {"this_property": ["r²SCAN+rVV10 single point with electric field gradients (7 atoms, 147 k-points): 16 s on 4 vCPUs (AMD EPYC).", "r²SCAN+rVV10 single point (7 atoms, 147 k-points): 19 s on 4 vCPUs (AMD EPYC).", "Together these used 2.3 vCPU-minutes."]}}